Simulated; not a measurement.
{"formula": "Rb2Zn2AsP", "space_group": "P-6m2", "property": "point defect", "of": {"defect": "P on As's site"}, "method": {"name": "r²SCAN+rVV10 supercell at one k-point, searched from several starting structures in PBEsol, corrected for its size, and set against HSE06's band edges", "program": "VASP 6.6.1, with our DFT code for the band edges and the permittivity, and pydefect 0.10.1 for the correction"}, "notes": ["Charges from +2 to −2 were calculated, in a supercell of 54 atoms whose images lie 10.8 Å apart. There, at one mean-value k-point, away from Γ, VASP relaxed 15 defect structures with PBEsol, and then, with r²SCAN+rVV10, the best at each charge that the defect held. A relaxation stops, often at its first step in the second functional, once it is predicted to gain under 4 meV more in the first or 8 meV in the second, and that gain is counted. One that runs out of steps may have up to 50 meV left. The size correction (after Kumagai and Oba) uses a static permittivity of 6.7 to 13.0 by axis.", "An electron that might trap itself beside it wasn't sought. Only the nearest neighbours are listed, so longer bonds may be left out."], "caution": "Some of these results are doubtful; see the notes after them.", "values": {"stable_charges": null, "transition_levels": null, "formation_energy_with_fermi_level_at_valence_band_top_eV": null, "formation_energy_with_fermi_level_in_mid_gap_eV": null}, "structure": {"cell": {"a": 4.144, "c": 10.777}, "sites": [["Rb", "2g", 0, 0, 0.2472], ["Zn", "1c", "1/3", "2/3", 0], ["Zn", "1f", "2/3", "1/3", 0.5], ["As", "1d", "1/3", "2/3", 0.5], ["P", "1e", "2/3", "1/3", 0]], "relaxed_in": "r²SCAN+rVV10", "starting_structure": "a calculated one from the Open Quantum Materials Database"}, "ground_state": {"method": "r²SCAN+rVV10", "program": "our DFT code", "energy_above_hull_meV_per_atom": 7, "magnetic_order": "none"}, "notes_on_the_results": {"notes": ["The band edges are HSE06's, by our DFT code, 1.2 eV apart. Aligned by the mean electrostatic potential, HSE06's valence-band top lies 0.23 eV below r²SCAN+rVV10's, and its conduction-band bottom 0.14 eV above r²SCAN+rVV10's, whose gap is 0.81 eV with the supercell's settings. Unless it is said below, a deep level stays put while those edges move, so its depth changes by that edge's shift.", "The defect's levels aren't settled, since at a charge of +2 the whole cell rearranged. Started from the same rearrangement, the perfect supercell gains nothing that matters in PBEsol, so the rearrangement is the defect's own, and reaches too far for this cell.", "The study goes on without counting those runs of the defect, so none of the numbers below is settled. That leaves no calculated state at a charge of +2, though one there may be stable. It may lie far lower, so any formation energy below may be far too high, and any charge beyond those that were calculated is a guess. The states that are counted give no level in the gap.", "At a charge of 0, it has 3 Zn at 2.32 Å, where As had 3 Zn at 2.39 Å.", "Formation energy, not settled: −0.14 eV with the Fermi level in mid-gap (−0.14 eV at the valence-band top and −0.14 eV at the conduction-band bottom), under the conditions of growth that favour the defect most, with chemical potentials, counted from the elements at 0 K, of −0.29 eV for P and −0.35 eV for As, in equilibrium with solid RbZnAs (structure by analogy) and solid RbZnP (structure by analogy). Where the energy is below zero, the defect would form until it had moved the Fermi level. These energies put the crystal 7 meV per atom above its competing phases of other formulas, which is within the functional's error, so it is taken as level with them, which narrows the chemical potentials' range or fixes them.", "At a charge of +2 at least one starting structure didn't settle, or rearranged the whole cell, and is left out.", "These further numbers aren't settled. A state at a charge of +2 isn't counted, since the whole cell rearranged. If it is counted, then by r²SCAN+rVV10's own states, at +2, +1 and 0, the uncounted state at a charge of +2 misses being stable by 2.15 eV.", "The remaining notes are on the crystal's structure and ground state.", "At its size, the gap in r²SCAN+rVV10 is typically 20 to 40% too narrow, by our tests, and can be under half the real one."], "on_the_method": {"known_error": "This sort of defect wasn't checked systematically, but donors' levels deeper than 0.1 eV were 0.4 eV from measured ones on average, and anion vacancies' 0.6 eV; formation energies were 0.5 eV off for Schottky and Frenkel pairs, nearly all in halides, and a like calculation of neutral oxygen vacancies was 0.8 eV off."}}, "run_times": {"this_property": ["Our DFT code, r²SCAN single point, 2 runs (6 atoms): 12 s (324 k-points) and 13 s (108 k-points) on 4 vCPUs (Intel Xeon).", "Our DFT code, r²SCAN single point with band energies, 3 runs (6 atoms): from 11 s (192 k-points, bands at 3 k-points) to 33 s (192 k-points, bands at 87 k-points) on 4 vCPUs (Intel Xeon), summing to 56 s.", "Our DFT code, HSE06 single point with band energies (6 atoms, 147 k-points, bands at 1 k-point): 38 s on 16 vCPUs (Intel Xeon).", "Our DFT code, r²SCAN DFPT Γ-point phonons, permittivity and Born charges with their ground state (6 atoms, 192 k-points, 3,200-point k-mesh for the density and further k-points of its own for the field's response): 1.7 min on 16 vCPUs (Intel Xeon).", "pydefect, finite-size charge corrections, 14 runs: 2 to 3 s each on 4 vCPUs, summing to 29 s.", "Its runs, timed or not, include those on the perfect crystal, and any on an element, but not those behind its hull of competing phases."]}}